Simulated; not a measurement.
{"formula": "Cd4TeS3", "space_group": "R3m", "property": "Seebeck coefficient against doping and temperature", "of": {"carriers": "holes"}, "method": {"name": "Boltzmann equation at a constant relaxation time, on HSE06's bands with spin–orbit coupling, as our own script fitted them to its levels and r²SCAN's", "program": "The DFT code and BoltzTraP2 26.3.1", "known_error": "In our tests on five undoped semimetals at 300 K, it had the wrong sign in two, and missed the measured coefficients by 8 to 79 μV/K, while it gave another, Fe₂VAl, a false gap of about 1 eV. In later tests with the DFT code on ScAs and WSi₂, whose bands overlap by over 1 eV, it had the right signs, and missed their small coefficients by up to 7 μV/K. In our tests on 16 doped crystals with gaps under 1 eV in r²SCAN, it missed 66 measured coefficients by 20 μV/K in the median, and nine in ten by under 70. Our checks add no k-points between the lines that a note describes, so a value can occasionally be off by several times what they show, above all where many bands cross near an edge, as in a supercell."}, "notes": ["The undoped values hang on the gap, and the coefficient above all on the assumption that electrons and holes have the same relaxation time. At 300 K they hold only for a perfect crystal, since a real one's defects can outnumber so few carriers.", "Each mass is that of one parabolic band with as many holes and the same conductivity or Seebeck coefficient. Those are of the holes alone, and count the undoped crystal's own among them.", "While one sign of carrier conducts, the coefficient depends on how the relaxation time changes with energy, and not on its length. The second set of values has scattering in proportion to the density of states, which in doped crystals missed measurements by more, nearly always falling short, and sometimes had the wrong sign.", "The highest power factor is sought among the dopings of 10¹⁷ to 10²¹ per cm³ that give the coefficient the carriers' own sign, and leave the Fermi level within 0.5 eV of the gap.", "Doping only moves the Fermi level in the static crystal's bands, which is crude at 10²¹ per cm³. Phonon drag and polarons are left out, and whether the crystal can be so doped or so heated isn't calculated.", "The remaining notes are on the crystal's structure and ground state.", "With spin–orbit coupling a gap in r²SCAN+rVV10 is usually too narrow, so it needn't be nearer the real one than the gap without."], "caution": "Some of these results are doubtful; see the notes after them.", "values": {"net_doping_per_cm3": [1e+18, 1e+19, 1e+20, 1e+21], "seebeck_coefficient_microvolt_per_K": {"300 K": [408, 211, 46, null], "600 K": [281, 271, 90, null], "900 K": [-47, 244, 126, null]}, "seebeck_coefficient_with_scattering_by_density_of_states_microvolt_per_K": {"300 K": [396, 198, 28, null], "600 K": [-83, 238, 62, null], "900 K": [-216, 59, 88, null]}, "seebeck_coefficient_by_axis_microvolt_per_K": {"a": {"300 K": [408, 211, 46, null], "600 K": [333, 272, 90, null], "900 K": [32, 265, 126, null]}, "c": {"300 K": [null, null, null, null], "600 K": [-526, null, null, null], "900 K": [-364, -468, null, null]}}, "conductivity_over_relaxation_time_1e18_per_ohm_m_s": {"300 K": [0.081, 0.8, 6.1, null], "600 K": [0.094, 0.69, 5.6, null], "900 K": [0.38, 0.67, 5.0, null]}, "conductivity_over_relaxation_time_by_axis_1e18_per_ohm_m_s": {"a": {"300 K": [0.12, 1.2, 9.2, null], "600 K": [0.13, 1.0, 8.4, null], "900 K": [0.46, 0.98, 7.5, null]}, "c": {"300 K": [null, null, null, null], "600 K": [0.017, null, null, null], "900 K": [0.23, 0.057, null, null]}}, "undoped_seebeck_coefficient_microvolt_per_K": {"300 K": -226, "600 K": -135, "900 K": -114}, "undoped_seebeck_coefficient_with_scattering_by_density_of_states_microvolt_per_K": {"300 K": -592, "600 K": -313, "900 K": -226}, "undoped_seebeck_coefficient_by_axis_microvolt_per_K": {"a": {"300 K": -81, "600 K": -45, "900 K": -43}, "c": {"300 K": -724, "600 K": -435, "900 K": -344}}, "undoped_conductivity_over_relaxation_time_1e18_per_ohm_m_s": {"300 K": 0.00096, "600 K": 0.079, "900 K": 0.41}, "undoped_conductivity_over_relaxation_time_by_axis_1e18_per_ohm_m_s": {"a": {"300 K": 0.0011, "600 K": 0.091, "900 K": 0.47}, "c": {"300 K": 0.00065, "600 K": 0.055, "900 K": 0.29}}, "undoped_carriers_of_each_sign_per_cm3": {"300 K": 3600000000000000.0, "600 K": 3.4e+17, "900 K": 2e+18}, "fermi_level_below_the_valence_band_top_eV": {"300 K": [-0.07, 0.0, 0.13, null], "600 K": [-0.18, -0.06, 0.12, null], "900 K": [-0.24, -0.13, 0.1, null]}, "conductivity_mass_in_electron_masses": {"300 K": [0.35, 0.35, 0.46, null], "600 K": [0.4, 0.41, 0.51, null], "900 K": [0.47, 0.48, 0.56, null]}, "seebeck_mass_in_electron_masses": {"300 K": [0.52, 0.49, 0.33, null], "600 K": [0.42, 0.41, 0.34, null], "900 K": [0.38, 0.38, 0.34, null]}, "highest_power_factor_over_relaxation_time_1e10_W_per_m_K2_s": {"300 K": 3.7, "600 K": 6.4, "900 K": 8.6}, "doping_at_that_power_factor_per_cm3": {"300 K": 2e+19, "600 K": 3e+19, "900 K": 6e+19}, "seebeck_coefficient_at_that_power_factor_microvolt_per_K": {"300 K": 172, "600 K": 176, "900 K": 168}, "gap_of_these_bands_eV": 0.37}, "structure": {"cell": {"a": 4.249, "c": 41.767}, "sites": [["Cd", "3a", 0, 0, 0], ["Cd", "3a", 0, 0, 0.2364], ["Cd", "3a", 0, 0, 0.4906], ["Cd", "3a", 0, 0, 0.745], ["Te", "3a", 0, 0, 0.3038], ["S", "3a", 0, 0, 0.0603], ["S", "3a", 0, 0, 0.5514], ["S", "3a", 0, 0, 0.8058]], "relaxed_in": "r²SCAN+rVV10", "starting_structure": "a calculated one from the Alexandria database"}, "ground_state": {"method": "r²SCAN+rVV10", "program": "dft", "energy_above_hull_meV_per_atom": 39, "magnetic_order": "none"}, "notes_on_the_results": {"notes": ["The bands are r²SCAN's, corrected by a fit to HSE06's own levels at 37 k-points. Near the edges the fit misses a point that is left out of it by about 3 meV, on average.", "The bands have a gap of 0.37 eV, against a gap of 0.02 eV in r²SCAN with spin–orbit coupling. HSE06 was made self-consistent on a thin k-mesh, which can widen a narrow gap by about 0.05 eV.", "The sums count the calculated bands' states within 1.2 eV of the band edges, with BoltzTraP2's limit on the Fermi function's argument (fd._FD_XMAX) set to 60. For the second set, our script finds the mean squared velocity at each energy in bins of 0.005 meV, on up to eight randomly shifted k-meshes.", "BoltzTraP2 interpolated the bands from 312 k-points that symmetry leaves distinct, and misses further points near the edges by about 1 meV. The crystal's lattice planes lie up to 13.9 Å apart, so each k-point near a band edge was put on a line of 16 across the zone, at right angles to those planes. As a check, the sums were repeated with lines of half as many, and with a Fourier series that is smoother from one line to the next, each time with other random shifts. That changes the given tables of Seebeck coefficients and conductivities by 3% or less, with a coefficient's size taken as at least 86 μV/K and at most 500. The values along an axis are null wherever it conducts under 2% as well as the best, since the fit's errors of a few meV can exceed the bands' own dispersion along it.", "The undoped crystal's own electrons and holes change the coefficient by 10 μV/K or more up to 10¹⁸ per cm³ at 600 K and up to 10¹⁹ at 900 K, and the second set's often at heavier doping and lower temperature too. Those values, of which some even have their sign reversed, hang on the gap, and on giving electrons and holes the same relaxation time.", "A Seebeck coefficient is also null where the Fermi level would lie over 0.5 eV beyond the gap, which wasn't calculated.", "The values without an axis are for grains of all orientations side by side. It can conduct under 5% as well along c as it does at best, so the coefficient there is of little use, and a few carriers of the other sign can set it.", "The remaining notes are on the crystal's structure and ground state.", "In r²SCAN+rVV10, a gap as narrow as this crystal's is often half the real one, or less."]}, "run_times": {"this_property": ["r²SCAN single point, 2 runs (8 atoms): 4 s (49 k-points) and 18 s (196 k-points) on 4 vCPUs (Intel Xeon).", "r²SCAN single point with band energies, 2 runs (8 atoms, 121 k-points): 5 s (bands at 3 k-points) and 46 s (bands at 88 k-points) on 4 vCPUs.", "r²SCAN+SOC single point with band energies, 7 runs (8 atoms, 100 k-points): from 10 s (bands at 3 k-points) to 73 s (bands at 126 k-points) on 16 vCPUs, summing to 4.0 min.", "Gaussian-process model of a hybrid's correction to the bands, 3 runs: 1 s each on 4 vCPUs (AMD EPYC), summing to 3 s.", "HSE06+SOC single point with band energies, 2 runs (8 atoms, 16 k-points, light settings): 2.9 min (bands at 15 k-points) and 3.5 min (bands at 18 k-points) on 16 vCPUs (AMD EPYC).", "BoltzTraP2, band interpolation and Boltzmann transport, 3 runs (8 atoms, 8 bands): from 17 s to 27 s (both of those: 312 irreducible k-points) on 4 vCPUs (AMD EPYC), summing to 67 s.", "Together these used 2.9 vCPU-hours."]}}